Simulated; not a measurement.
{"formula": "C10H8AgN2O10V4", "space_group": "P-1", "property": "magnetic moments under pressure", "method": {"name": "r²SCAN+rVV10, from cells of slightly less and more volume with the shape and atoms relaxed, at 0 K", "program": "dft", "known_error": "In our tests of r²SCAN on three strongly magnetic metals, the net moment's fall with pressure was within 12% of the measured one in two of them, but three times too small in YFe₂, and in 29 crystals whose d ln m/d ln V was 1 or more, another meta-GGA found no magnetic order in half, and typically differed by a factor of two in the rest."}, "notes": ["The remaining notes are on the crystal's structure and ground state.", "Without a U, r²SCAN+rVV10 can turn an insulating salt or complex with moments into a metal.", "r²SCAN+rVV10 can give a metal moments that are too large, or that the real one lacks, and can choose the wrong order."], "caution": "Some of these results are doubtful; see the notes after them.", "values": {"log_moment_slope_with_log_volume": null, "hydrostatic_bulk_modulus_GPa": 25.0}, "structure": {"cell": {"a": 3.537, "b": 10.353, "c": 20.99, "alpha": 89.56, "beta": 89.28, "gamma": 83.95}, "sites": [["Ag", "2i", 0.0264, 0.0781, 0.2468], ["V", "2i", 0.2376, 0.5197, 0.0593], ["V", "2i", 0.2479, 0.4893, 0.5603], ["V", "2i", 0.2777, 0.4402, 0.2159], ["V", "2i", 0.2825, 0.3803, 0.7051], ["C", "2i", 0.1921, 0.9342, 0.3695], ["C", "2i", 0.2497, 0.0614, 0.863], ["C", "2i", 0.2152, 0.8459, 0.889], ["C", "2i", 0.3358, 0.1463, 0.3742], ["C", "2i", 0.3032, 0.9109, 0.4316], ["C", "2i", 0.3777, 0.087, 0.9228], ["C", "2i", 0.343, 0.8645, 0.9498], ["C", "2i", 0.4457, 0.1305, 0.4368], ["C", "2i", 0.4303, 0.9875, 0.968], ["C", "2i", 0.4363, 0.0104, 0.467], ["O", "2i", 0.1867, 0.6664, 0.0819], ["O", "2i", 0.2057, 0.619, 0.6004], ["O", "2i", 0.2369, 0.5568, 0.2915], ["O", "2i", 0.2394, 0.5436, 0.4671], ["O", "2i", 0.2426, 0.4972, 0.7807], ["O", "2i", 0.2452, 0.5254, 0.9632], ["O", "2i", 0.2747, 0.4257, 0.1307], ["O", "2i", 0.2871, 0.3643, 0.6196], ["O", "2i", 0.3262, 0.2934, 0.2411], ["O", "2i", 0.3233, 0.2352, 0.7312], ["N", "2i", 0.1709, 0.9425, 0.8459], ["N", "2i", 0.2101, 0.0499, 0.3409], ["H", "2i", 0.0838, 0.8595, 0.3414], ["H", "2i", 0.2105, 0.1373, 0.8271], ["H", "2i", 0.1446, 0.7515, 0.8741], ["H", "2i", 0.3492, 0.2378, 0.3496], ["H", "2i", 0.2829, 0.8146, 0.4509], ["H", "2i", 0.4371, 0.185, 0.9324], ["H", "2i", 0.3672, 0.7825, 0.9823], ["H", "2i", 0.546, 0.2128, 0.4602]], "relaxed_in": "r²SCAN+rVV10", "starting_structure": "a measured one from the Crystallography Open Database"}, "ground_state": {"method": "r²SCAN+rVV10", "program": "dft", "energy_above_hull_meV_per_atom": 188, "magnetic_order": "ferromagnetic", "kind_of_order_is_decided_in_this_method": false}, "notes_on_the_results": {"notes": ["With 2% less and more volume (steps of 0.02 in ln V), and the shape and atoms relaxed, in the same magnetic order, the pressure changes by +0.54 and −0.46 GPa, which is a bulk modulus of 25.0 GPa. Each 1% of volume changes a by 0.22%, b by 0.72% and c by 0.03%, and the angles too.", "The moments are too weak for a slope, at 0.048 μB per atom. From the squeezed cell to the stretched one, the integral of the spin density's size is 0.048, 0.048 and 0.048 μB per atom.", "Its elastic constants didn't settle whether the structure is mechanically stable, and these results are for it with its symmetry kept.", "The remaining notes are on the crystal's structure and ground state.", "The magnetic order is undecided, since the lowest states are too close to rank with confidence.", "The ground state's Fermi level lies about 0.4 eV above a gap of about 0.4 eV, with 2 electrons between them for every 70 atoms, and about 0.3 eV below a gap of about 0.3 eV, with 2 holes between them for every 70 atoms."]}, "run_times": {"this_property": ["r²SCAN+rVV10 relaxation in a fixed cell, 11 runs (70 atoms, 140 k-points, spin-polarised): from 2.6 min (2 steps) to 17 min (6 steps) on 16 vCPUs, summing to 1.8 h."]}}